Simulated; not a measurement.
{"formula": "FeV2O4", "space_group": "Fd-3m", "property": "the elastic constants, and the bulk, shear and Young's moduli", "method": {"name": "small strains, starting from the crystal as relaxed in BEEF-vdW", "program": "VASP 6.6.1", "run_in": "BEEF-vdW", "as_run": ["VASP strained the relaxed crystal, in BEEF-vdW."], "in_general": "The cell is strained slightly along each independent direction, its atoms are relaxed, and the elastic constants are read from the stresses, in the ground state's own method and magnetic order. The moduli are Hill's means for a dense polycrystal at 0 K. They say how a perfect crystal gives at first, and nothing of when it yields or breaks. Our DFT code, VASP or ABINIT gives the forces and stresses, and our own scripts fit the constants to them. Outside our DFT code they also relax the atoms, and they correct VASP's stress for its cutoff.", "caveats": ["The ground state's runs didn't search the filling of the open d or f shell, so a state of lower energy, perhaps with a gap, may have been missed."]}, "notes": ["VASP strained the relaxed crystal, in BEEF-vdW."], "values": {"bulk_modulus_in_GPa": 174, "shear_modulus_in_GPa": 35, "Young's_modulus_in_GPa": 98}, "structure": {"origin_choice": 2, "cell": {"a": 8.469}, "sites": [["Fe", "8a", 0.125, 0.125, 0.125], ["V", "16d", 0.5, 0.5, 0.5], ["O", "32e", 0.2589, 0.2589, 0.2589]], "relaxed_in": "BEEF-vdW", "starting_structure": "a measured one from the Crystallography Open Database"}, "notes_on_the_results": {"notes": ["Elastic constants in GPa (atoms relaxed under strains of about 2%): C₁₁ = 204, C₁₂ = 159, C₄₄ = 46.9.", "A polycrystal, by Hill's mean: bulk modulus 174 GPa, shear modulus 35.0 GPa, Young's modulus 98.3 GPa, Poisson's ratio 0.41."]}, "run_times": {"this_calculation": ["The learned potential PET-OMat, finite-difference Hessian to precondition DFT's relaxation, 3 runs (14 atoms): 8 to 9 s each on 4 vCPUs (Intel Xeon), summing to 26 s.", "VASP, BEEF-vdW relaxation in a fixed cell for the elastic constants, 3 runs (14 atoms, 10×10×10 k-mesh, spin-polarised): from 8.8 min (2 steps) to 57 min (5 steps) on 16 vCPUs, summing to 1.9 h.", "Together these used 31 vCPU-hours."]}}